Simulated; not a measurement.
{"formula": "SnGeS3", "space_group": "P2_1/c", "property": "Seebeck coefficient against doping and temperature", "of": {"carriers": "electrons"}, "method": {"name": "Boltzmann equation at a constant relaxation time, on r²SCAN's bands with spin–orbit coupling and without rVV10", "program": "The DFT code and BoltzTraP2 26.3.1", "known_error": "In our only tests with gaps over 1 eV in r²SCAN, on three oxides and TiCoSb, whose gaps reach 2.2 eV, it fell short of all 14 measured coefficients, typically by a third. Our checks add no k-points between the lines that a note describes, so a value can occasionally be off by several times what they show, above all where many bands cross near an edge, as in a supercell."}, "notes": ["Each mass is that of one parabolic band with as many electrons and the same conductivity or Seebeck coefficient.", "The values without an axis are for grains of all orientations side by side. In so low a symmetry the axes are the conductivity's principal ones, which are found anew at each doping and temperature.", "While one sign of carrier conducts, the coefficient depends on how the relaxation time changes with energy, and not on its length. The second set of values has scattering in proportion to the density of states, which in doped crystals missed measurements by more, nearly always falling short, and sometimes had the wrong sign.", "Doping only moves the Fermi level in the static crystal's bands, which is crude at 10²¹ per cm³. Phonon drag and polarons are left out, and whether the crystal can be so doped or so heated isn't calculated.", "The remaining notes are on the crystal's structure and ground state.", "The gap in r²SCAN+rVV10 is typically 20 to 30% too narrow, by our tests."], "caution": "The crystal's structure or ground state is in some doubt; see the notes after the results.", "structure": {"cell": {"a": 7.312, "b": 10.14, "c": 6.849, "beta": 105.2}, "sites": [["Sn", "4e", 0.1234, 0.0802, 0.2743], ["Ge", "4e", 0.3177, 0.7093, 0.4966], ["S", "4e", 0.0529, 0.6769, 0.9196], ["S", "4e", 0.2225, 0.5054, 0.415], ["S", "4e", 0.4907, 0.2159, 0.6873]], "relaxed_in": "r²SCAN+rVV10", "starting_structure": "a measured one from the Crystallography Open Database"}, "values": {"net_doping_per_cm3": [1e+18, 1e+19, 1e+20, 1e+21], "seebeck_coefficient_microvolt_per_K": {"300 K": [-546, -351, -183, -70], "600 K": [-674, -476, -285, -120], "900 K": [-731, -533, -337, -153]}, "seebeck_coefficient_with_scattering_by_density_of_states_microvolt_per_K": {"300 K": [-464, -268, -99, -30], "600 K": [-580, -384, -198, -71], "900 K": [-652, -455, -263, -106]}, "seebeck_coefficient_by_axis_microvolt_per_K": {"best conducting": {"300 K": [-524, -330, -168, -77], "600 K": [-668, -471, -283, -126], "900 K": [-730, -532, -337, -154]}, "second": {"300 K": [-570, -375, -205, -64], "600 K": [-685, -487, -294, -116], "900 K": [-736, -538, -341, -154]}, "third": {"300 K": [-583, -385, -195, -64], "600 K": [-672, -474, -280, -114], "900 K": [-724, -526, -330, -147]}}, "conductivity_over_relaxation_time_1e18_per_ohm_m_s": {"300 K": [0.029, 0.28, 2.6, 23], "600 K": [0.025, 0.24, 2.4, 22], "900 K": [0.022, 0.22, 2.2, 20]}, "conductivity_over_relaxation_time_by_axis_1e18_per_ohm_m_s": {"best conducting": {"300 K": [0.05, 0.49, 4.2, 34], "600 K": [0.038, 0.38, 3.7, 33], "900 K": [0.034, 0.34, 3.3, 30]}, "second": {"300 K": [0.02, 0.2, 2.1, 22], "600 K": [0.021, 0.21, 2.1, 19], "900 K": [0.019, 0.19, 1.9, 18]}, "third": {"300 K": [0.016, 0.16, 1.6, 14], "600 K": [0.015, 0.15, 1.5, 13], "900 K": [0.013, 0.13, 1.3, 12]}}, "undoped_seebeck_coefficient_microvolt_per_K": {"900 K": 156}, "undoped_seebeck_coefficient_with_scattering_by_density_of_states_microvolt_per_K": {"900 K": 631}, "undoped_seebeck_coefficient_by_axis_microvolt_per_K": {"best conducting": {"900 K": 540}, "second": {"900 K": -270}, "third": {"900 K": -108}}, "undoped_conductivity_over_relaxation_time_1e18_per_ohm_m_s": {"900 K": 0.00027}, "undoped_conductivity_over_relaxation_time_by_axis_1e18_per_ohm_m_s": {"best conducting": {"900 K": 0.0004}, "second": {"900 K": 0.00028}, "third": {"900 K": 0.00013}}, "undoped_carriers_of_each_sign_per_cm3": {"900 K": 5000000000000000.0}, "fermi_level_above_the_conduction_band_bottom_eV": {"300 K": [-0.1, -0.04, 0.04, 0.18], "600 K": [-0.26, -0.14, -0.02, 0.16], "900 K": [-0.46, -0.28, -0.09, 0.13]}, "conductivity_mass_in_electron_masses": {"300 K": [0.99, 1.0, 1.1, 1.2], "600 K": [1.1, 1.2, 1.2, 1.3], "900 K": [1.3, 1.3, 1.3, 1.4]}, "seebeck_mass_in_electron_masses": {"300 K": [1.5, 1.5, 1.8, 2.4], "600 K": [2.0, 2.0, 2.1, 2.3], "900 K": [2.1, 2.1, 2.1, 2.1]}, "highest_power_factor_over_relaxation_time_1e10_W_per_m_K2_s": {"300 K": 12, "600 K": 32, "900 K": 47}, "doping_at_that_power_factor_per_cm3": {"300 K": 5e+20, "600 K": 7e+20, "900 K": 8e+20}, "seebeck_coefficient_at_that_power_factor_microvolt_per_K": {"300 K": -98, "600 K": -143, "900 K": -167}, "with_a_coefficient_of_at_least_100_microvolt_per_K": {"highest_power_factor_over_relaxation_time_1e10_W_per_m_K2_s": {"300 K": 12}, "doping_at_that_power_factor_per_cm3": {"300 K": 5e+20}, "seebeck_coefficient_at_that_power_factor_microvolt_per_K": {"300 K": -101}}, "gap_of_these_bands_eV": 1.65}, "ground_state": {"method": "r²SCAN+rVV10", "program": "dft", "energy_above_hull_meV_per_atom": 0, "magnetic_order": "none"}, "notes_on_the_results": {"notes": ["The bands have a gap of 1.65 eV, against a gap of 1.66 eV without spin–orbit coupling.", "Within 0.3 eV of their bottom, the conduction bands have minima at Γ (one valley), at Γ (one valley, 0.09 eV higher) and at Γ (one valley, 0.15 eV higher).", "The sums count the calculated bands' states within 1.2 eV of the band edges, with BoltzTraP2's limit on the Fermi function's argument (fd._FD_XMAX) set to 60. For the second set, our script finds the mean squared velocity at each energy in bins of 0.005 meV, on up to eight randomly shifted k-meshes.", "BoltzTraP2 interpolated the bands from 621 k-points that symmetry leaves distinct, and misses further points near the edges by about 2 meV. The crystal's lattice planes lie up to 10.1 Å apart, so each k-point near a band edge was put on a line of 12 across the zone, at right angles to those planes. As a check, the sums were repeated with lines of half as many, and with a Fourier series that is smoother from one line to the next, each time with other random shifts. That changes the given tables of Seebeck coefficients and conductivities by 4% or less, with a coefficient's size taken as at least 86 μV/K and at most 500.", "The undoped values hang on the gap, and the coefficient above all on the assumption that electrons and holes have the same relaxation time. At 900 K they hold only for a perfect crystal, since a real one's defects can outnumber so few carriers. At 300 and 600 K so few carriers cross the gap that they aren't given.", "The highest power factor is sought among the dopings of 10¹⁷ to 10²¹ per cm³ that give the coefficient the carriers' own sign, and leave the Fermi level within 0.5 eV of the gap. At 300 K its coefficient is under 100 μV/K in size, so the carriers' own conduction of heat would leave a poor thermoelectric.", "The remaining notes are on the crystal's structure and ground state.", "Learned potentials relaxed some other structures of this formula and put them higher, and DFT didn't calculate them, so one may still be lower."]}, "run_times": {"this_property": ["r²SCAN single point (20 atoms, 20 k-points): 8 s on 4 vCPUs (AMD EPYC).", "r²SCAN single point (20 atoms, 90 k-points): 15 s on 16 vCPUs (AMD EPYC).", "r²SCAN single point with band energies, 2 runs (20 atoms, 20 k-points): 9 s (bands at 30 k-points) and 16 s (bands at 78 k-points) on 16 vCPUs (AMD EPYC).", "r²SCAN single point with band energies (20 atoms, 20 k-points, bands at 10 k-points): 10 s on 4 vCPUs (AMD EPYC).", "r²SCAN+SOC single point with band energies, 3 runs (20 atoms, 20 k-points): from 25 s (bands at 32 k-points) to 94 s (bands at 140 k-points) on 16 vCPUs (AMD EPYC), summing to 2.9 min.", "r²SCAN+SOC single point with band energies, 2 runs (20 atoms, 20 k-points): 83 s (bands at 198 k-points) and 6.8 min (bands at 199 k-points) on 16 vCPUs (Intel Xeon).", "BoltzTraP2, band interpolation and Boltzmann transport, 3 runs (20 atoms, 10 bands): from 11 s to 12 s (both of those: 621 irreducible k-points) on 4 vCPUs (Intel Xeon), summing to 35 s.", "BoltzTraP2, band interpolation and search for valleys (20 atoms, 10 bands, 230 irreducible k-points): 4 s on 4 vCPUs (AMD EPYC).", "Together these used 3.2 vCPU-hours."]}}